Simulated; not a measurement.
{"formula": "Sc4HfRh5", "space_group": "P4/mmm", "property": "orbital make-up of the electronic states", "method": {"name": "r²SCAN, with Löwdin's projections of the states", "program": "our DFT code", "known_error": "In our tests on 61 crystals, our DFT code and VASP agreed within 0.05 eV on a centre and 1 point on a share nine times in ten, but another choice of orbitals often changes a share by 10 to 60% of itself, and typically moves a centre by 0.1 eV, or by 0.3 for an early metal's d and 0.7 for a metal's p."}, "notes": ["Our DFT code projects the states on free atoms' orbitals, made orthogonal by Löwdin's method, and our own script averages over energy, so counts and shares are approximate.", "A shell's centre is the mean energy of the middle 80% of its filled states, over all its element's atoms, and its marks are the means around their 10% and 90% points. Its count includes its share of the bonds, so a formally empty shell has one too.", "Energies are from the Fermi level, and states are counted down to −12 eV, or −17 for Sc 3d and Hf 5d. A shell may have gaps between its marks, so its centre is a mean and needn't be a level. Weight in a distant band can pull a mark far out, and the centre too.", "Densities of states are of both spins, and are converged to about 5%, except beside narrow peaks and in dips. Those at the Fermi level are averaged over about 0.1 eV, so beside a steep edge they take in its tail.", "The rest of the states lies in shells that aren't named, such as most elements' outer s, or in no orbital, as between the atoms. Most metals' empty p shells aren't projected on, so their neighbours' counts and shares take in part of that weight.", "The d shell of Sc is wide enough to take in part of the neighbours' states, so its weight in the filled states and at the Fermi level can be too high.", "These states are calculated without spin–orbit coupling, which would split Hf 5d."], "values": {"filled_shells": {"Sc 3d": {"electrons_per_atom": 1.8, "centre_eV": -2.84, "lower_mark_eV": -4.4, "upper_mark_eV": -0.8}, "Hf 5d": {"electrons_per_atom": 2.9, "centre_eV": -3.52, "lower_mark_eV": -5.1, "upper_mark_eV": -1.1}, "Rh 4d": {"electrons_per_atom": 8.4, "centre_eV": -3.16, "lower_mark_eV": -4.4, "upper_mark_eV": -1.9}}, "states_at_the_fermi_level_per_eV_per_atom": 0.5, "mean_states_per_eV_per_atom_in_ranges_from_the_fermi_level": {"−1.5 to 0 eV": 0.34, "−0.3 to 0 eV": 0.34, "0 to 0.3 eV": 0.72, "0 to 1.5 eV": 0.96}, "shares_at_the_fermi_level_percent": {"Rh 4d": 43, "Sc 3d": 28, "Hf 5d": 11, "the rest": 19}, "states_at_the_fermi_level_per_eV_per_atom_of_its_element": {"Sc 3d": 0.35, "Hf 5d": 0.53, "Rh 4d": 0.42}}, "structure": {"cell": {"a": 3.231, "c": 16.049}, "sites": [["Sc", "2g", 0, 0, 0.203], ["Sc", "2g", 0, 0, 0.4008], ["Hf", "1a", 0, 0, 0], ["Rh", "1d", 0.5, 0.5, 0.5], ["Rh", "2h", 0.5, 0.5, 0.0975], ["Rh", "2h", 0.5, 0.5, 0.2998]], "relaxed_in": "r²SCAN", "starting_structure": "a calculated one from the Alexandria database"}, "ground_state": {"method": "r²SCAN", "program": "our DFT code", "energy_above_hull_meV_per_atom": 7, "magnetic_order": "none"}, "notes_on_the_results": {"notes": ["Within 1.5 eV of the Fermi level the density of states, per eV and atom and averaged over about 0.1 eV, is highest (1.53) at the upper end of that range. Within 1.5 eV of the Fermi level it is lowest (0.22) at −0.50 eV."]}, "run_times": {"this_property": ["Our DFT code, r²SCAN single point with density of states (10 atoms, 363 k-points, 1,600-point k-mesh for the density of states): 21 s on 16 vCPUs (AMD EPYC)."]}}